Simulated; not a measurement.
{"formula": "Sr2Ir4ZnSb3", "space_group": "P-4m2", "property": "Mössbauer parameters", "of": {"nucleus": "121Sb"}, "method": {"name": "r²SCAN", "program": "dft", "known_error": "In our tests its isomer shifts missed 16 measured ones by 0.5 mm/s on average, and its quadrupole couplings missed 83 measured ones of various elements, three of them Sb's, by 10% in the median."}, "notes": ["The parameters are for atoms at rest. Velocities are for the γ ray of 37.13 keV. The coupling is eQVzz, for the ground level's tabulated quadrupole moment Q of −543 mb (Stone, IAEA, INDC(NDS)-0833, 2021). A site's number counts its element's sites in the structure's order.", "The isomer shift is against InSb, from the density at the nucleus by a straight line that is fitted to the measured shifts of 16 sites. In our tests that line put InSb itself at +0.47 mm/s, and not at zero. How well it ranks similar crystals hasn't been tested.", "Spin–orbit coupling is left out, which can move the gradients at and beside Ir and Sb. In our tests it moved some heavy elements' by next to nothing, and Bi's in Bi₂Se₃ by over half."], "values": {"sites": {"Sb1": {"isomer_shift_mm_per_s": 2.21, "quadrupole_coupling_mm_per_s": 2.8, "Vzz_1e21_V_per_m2": -6.38, "asymmetry": 0, "Vzz_axis": "along c"}, "Sb2": {"isomer_shift_mm_per_s": 2.44, "quadrupole_coupling_mm_per_s": 3.63, "Vzz_1e21_V_per_m2": -8.27, "asymmetry": 0.16, "Vzz_axis": "along c (towards a neighbouring Ir)"}}, "mean_isomer_shift_mm_per_s": 2.36}, "structure": {"cell": {"a": 4.403, "c": 10.893}, "sites": [["Sr", "2g", 0, 0.5, 0.2575], ["Ir", "1a", 0, 0, 0], ["Ir", "1b", 0.5, 0.5, 0], ["Ir", "2g", 0, 0.5, 0.627], ["Zn", "1c", 0.5, 0.5, 0.5], ["Sb", "1d", 0, 0, 0.5], ["Sb", "2g", 0, 0.5, 0.8645]], "relaxed_in": "r²SCAN", "starting_structure": "a calculated one from the Alexandria database"}, "ground_state": {"method": "r²SCAN", "program": "dft", "energy_above_hull_meV_per_atom": 27, "magnetic_order": "none"}, "notes_on_the_results": {"notes": ["By Löwdin's projections, Sb1's valence shell holds 1.50 s and 3.53 p electrons, of which the p orbital along the axis of Vzz holds 1.17 electrons, and the two across it 1.18 each on average; Sb2's valence shell holds 1.47 s and 3.38 p electrons, of which the p orbital along the axis of Vzz holds 1.14 electrons, and the two across it 1.12 each on average. These counts move charge from anions to cations, so they compare only between sites with like neighbours, and to about 0.03 electron. In our tests an imbalance of under 0.2 electron followed the gradient poorly. In a few test crystals an s electron was worth about −19 mm/s of shift, and a p electron +1."]}, "run_times": {"this_property": ["r²SCAN single point with electric field gradients (10 atoms, 1,960 k-points): 33 s on 16 vCPUs (AMD EPYC).", "r²SCAN single point with electric field gradients (10 atoms, 864 k-points): 66 s on 4 vCPUs (AMD EPYC).", "r²SCAN single point (10 atoms, 384 k-points): 48 s on 4 vCPUs (AMD EPYC).", "Together these used 16 vCPU-minutes."]}}